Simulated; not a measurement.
{"capacitor": "A film of polar (Pca2₁) HfO₂ (001), 8 cation planes thick, at the polar bulk's lattice, between Ru(0001) electrodes", "model": "It's a periodic stack at 0 K, which starts as one domain with abrupt, coherent interfaces, though the search may move their outermost anions. One slab of the electrode joins the film's top to the next image's bottom, which shorts the capacitor. The cell's area is 78.5 Å², each plane has 6 of the film's cations, and the electrodes are strained onto it. Unless a change is named, the film starts stoichiometric, with each face ending in half of a plane of O, one for each outermost cation. Polarisation is counted from the cubic fluorite's, with every O kept between its two planes of cations.", "method": "Plane-wave PAW DFT in VASP 6.6.1 at 520 eV, with 3 irreducible k-points, Gaussian smearing of 0.15 eV and no spin. For each face the learned potential PET-MAD proposed structures, from a basin-hopping search of the registry and the outermost atoms' places, at one orientation of the electrode. Where it found several low ones, they were ranked by three DFT steps each, in a film of 6 cation planes whose middle was held as in the bulk. The whole stack's atoms and its third cell vector were then relaxed in r²SCAN+rVV10, with PET-MAD proposing the steps. Every other method is a single point on that structure. A barrier is the distance from the Fermi level to the film's band edge, extrapolated to its outermost cations along the straight line of the electrostatic potential at its middle's atoms, whose slope is the field. In a polar (001) fluorite that line is fitted with a tail from each face, which falls to 31% a plane, so its field is the one that the middle would have without the faces' distortions. r²SCAN+rVV10's edges are those of a crystal that repeats the film's middle, on a Γ-centred mesh and without spin–orbit coupling. Each other method's edges are those, moved by its difference from r²SCAN+rVV10 in the bulk. r²SCAN+rVV10, PBEsol, LDA and RPBE, whose gaps are too small, are each self-consistent in the whole stack, as is TASK, whose gap is wider. The values with HSE06's edges keep r²SCAN+rVV10's potential and Fermi level in the stack. The polarisation is the Berry phase of the crystal that repeats the middle, and the displacement field adds the electrons' response to the film's field, by PBEsol's optical permittivity. A layer's offset is null where it lacks a fifth or more of the bulk's anions. A contact is a pair within 1.2 times the sum of its covalent radii, and isn't a bond where anions lie between two metals.", "known_errors": "These ideal interfaces miss our marks against measured ones, which are rough, oxidised and full of defects. Our 52 barriers with HSE06's edges are a mean of 0.6 eV (28%) off, counting three that we couldn't calculate as wholly wrong, and their changes between electrodes 0.47 eV (94%), with 71% of signs right. In GaN the Fermi level always came out too near the valence band, by up to 1.2 eV. In our own tests, HSE06 in the whole stack differed from its edges alone by a mean of 0.15 eV, and by up to 0.7 (25%). An electrode twice as thick moved two stacks' barriers by up to 0.07 eV (3%), and Quantum ESPRESSO matched VASP's PBEsol barriers to a mean of 0.01 eV (under 1%). The barriers' changes on switching also miss our mark. Eight are a mean of 0.7 eV (130%) from measured ones, which is worse than guessing no change. SrRuO₃'s screening length on BaTiO₃ is 2.1 and 3.4 times two measured ones. An electrode twice as thick moved two stacks' changes by 0.05 eV (14 and 10%). Faces of nearly the same energy can have very different barriers, and the search can miss a lower one. Between HfO₂, Hf₀.₅Zr₀.₅O₂ and ZrO₂ on one electrode, beyond the usual shift between those films, 30% of the barriers differed by over 0.25 eV (14% of their mean), and the worst by 2.5 eV, which can reverse the change on switching. So such a difference may come from the face that was found, and not from the film or electrode.", "numerical_checks": "The relaxation took 6 DFT points, and left a largest force of 0.020 eV/Å. With the faces' tails fitted, r²SCAN+rVV10's voltage across the film, as the top's barrier less the bottom's, is 0.50 V, where a plain line gives 0.22. A single point with spin ended with no moment over 0.05 µB. A finer k-mesh moves PBEsol's barriers by up to 0.009 eV (0.2% of its gap), and the voltage across the film from 0.465 to 0.475 V (by 2%).", "doubts": ["The electrode is strained by up to 6.4%."], "the_film's_bulk": {"lattice": "stress-free", "atoms_in_its_cell": 12, "that_cell's_r²SCAN+rVV10_edges_A": [5.221, 5.012, 5.035], "angles_deg": [90.0, 90.0, 90.0], "gaps_eV": {"r²SCAN+rVV10": 4.95, "PBEsol": 4.36, "LDA": 4.28, "RPBE": 4.54, "TASK": 5.82, "HSE06": 6.12}, "the_polar_phase's_r²SCAN+rVV10_polarisation_across_the_film_uC_per_cm2": 54.8, "its_PBEsol_optical_permittivity": 5.0}, "the_electrodes": {"crystal": "hcp Ru", "face": "Ru(0001)", "r²SCAN+rVV10_bulk_a_b_c_A": [2.699, 2.699, 4.255], "principal_strains_to_fit_the_film_percent": [2.2, -6.4], "atomic_planes": 6, "atoms_in_its_first_plane": {"Ru": 13}}, "on_switching": {"about": "The downward state is the upward one inverted. Each polarity has its own lowest interfaces, so these include any change in their bonding or registry, which a real electrode may not follow. The effective screening length is ε₀ times the barrier's change over the displacement field's, and is negative where that bonding outweighs the imperfect screening.", "either_electrode": {"electron_barrier_with_the_polarisation_pointing_away_less_towards_it_eV": {"r²SCAN+rVV10": -0.5, "PBEsol": -0.46, "LDA": -0.46, "RPBE": -0.47, "TASK": -0.56, "the_methods_agree_in_sign": "yes", "PBEsol_on_a_finer_k-mesh": -0.47}, "r²SCAN+rVV10_effective_screening_length_A": -0.037}}, "polarised_upwards": {"outcome": "It stays polar, with 107% of the bulk's polarisation across its middle.", "between_the_outermost_cation_planes_A": 17.47, "barriers_at_the_bottom_and_top_eV": {"HSE06's edges on r²SCAN+rVV10's line-up": {"for_electrons": [2.81, 3.3], "for_holes": [3.36, 2.86]}, "r²SCAN+rVV10": {"for_electrons": [2.38, 2.88], "for_holes": [2.61, 2.11]}, "PBEsol": {"for_electrons": [2.08, 2.55], "for_holes": [2.33, 1.87]}, "LDA": {"for_electrons": [1.99, 2.45], "for_holes": [2.34, 1.88]}, "RPBE": {"for_electrons": [2.21, 2.68], "for_holes": [2.39, 1.91]}, "TASK": {"for_electrons": [2.87, 3.43], "for_holes": [3.0, 2.44]}, "PBEsol_on_a_finer_k-mesh": {"for_electrons": [2.08, 2.55], "for_holes": [2.33, 1.86]}}, "upward_field_in_the_film_MV_per_cm": {"r²SCAN+rVV10": 2.8, "PBEsol": 2.7, "LDA": 2.6, "RPBE": 2.7, "TASK": 3.2}, "r²SCAN+rVV10_in_the_middle": {"upward_polarisation_of_its_structure_at_no_field_uC_per_cm2": 58.4, "upward_displacement_field_uC_per_cm2": 59.7, "strain_across_the_film_percent": -0.2}, "r²SCAN+rVV10_cation_planes_from_the_bottom": {"height_A": [0.0, 2.5, 5.03, 7.54, 10.06, 12.56, 15.06, 17.47], "cations'_offset_above_their_layer's_anions_A": [null, 0.29, 0.3, 0.31, 0.31, 0.31, 0.33, null], "that_offset_in_the_bulk_A": [0.29, 0.29, 0.29, 0.29, 0.29, 0.29, 0.29, 0.29], "states_at_the_Fermi_level_per_eV_and_cation": [0.07, 0.0038, 0.00024, 2.1e-05, 5.2e-05, 0.00055, 0.0065, 0.15], "cations'_mean_Bader_charge_e": [2.57, 2.66, 2.65, 2.66, 2.66, 2.66, 2.65, 2.42]}, "r²SCAN+rVV10_interfaces": {"bottom": {"outermost_cations_to_the_electrode's_first_plane_A": 3.03, "that_plane's_buckling_A": 0.16, "outermost_non-metals'_heights_beyond_those_cations_A": {"O": [1.11, 1.15, 1.23, 1.26, 1.29, 1.31]}, "contacts_from_the_film_to_the_electrode": [{"pair": "O–Ru", "per_nm2": 12.7, "shortest_and_mean_A": [2.01, 2.13]}, {"pair": "Hf–Ru", "per_nm2": 24.2, "shortest_and_mean_A": [3.05, 3.49]}], "Bader_charge_of_the_electrode's_nearer_half_e_per_nm2": 1.95, "outermost_non-metals'_mean_Bader_charges_e": {"O": -1.2}, "search": "PET-MAD relaxed 192 structures, and DFT tried 4. In J/m² over the chosen one they had 0.05, 0.00, 0.07, 0.04 in r²SCAN+rVV10, roughly, and -0.00, 0.00, 0.03, 0.04 on PET-MAD."}, "top": {"outermost_cations_to_the_electrode's_first_plane_A": 2.54, "that_plane's_buckling_A": 0.31, "outermost_non-metals'_heights_beyond_those_cations_A": {"O": [0.22, 0.27, 0.32, 0.33, 0.38, 0.47]}, "contacts_from_the_film_to_the_electrode": [{"pair": "O–Ru", "per_nm2": 7.6, "shortest_and_mean_A": [2.15, 2.2]}, {"pair": "Hf–Ru", "per_nm2": 36.9, "shortest_and_mean_A": [2.69, 3.29]}], "Bader_charge_of_the_electrode's_nearer_half_e_per_nm2": -1.45, "outermost_non-metals'_mean_Bader_charges_e": {"O": -1.24}, "search": "PET-MAD relaxed 192 structures, and DFT tried 4. In J/m² over the chosen one they had 0.00, 0.16, 0.21, 0.24 in r²SCAN+rVV10, roughly, and 0.00, 0.15, 0.24, 0.24 on PET-MAD."}}, "r²SCAN+rVV10_structure": {"formula": "O96Hf48Ru78", "cell_A": [[5.221, 5.012, 0.0], [-5.221, 10.024, 0.0], [0.486, 2.491, 33.711]], "only_these_atoms_are_printed": "those from 0.7 Å inside the outermost cations' planes to 3.7 Å outside", "atoms_x_y_z_A": "Ru -0.98 8.87 -3.09; Ru -1.66 3.51 -3.08; Ru 0.30 1.92 -3.07; Ru -0.54 11.55 -3.05; Ru -2.91 10.50 -3.05; Ru 3.12 5.79 -3.04; Ru -3.35 7.67 -3.04; Ru -1.34 6.17 -3.04; Ru -0.11 14.24 -3.03; Ru 0.73 4.68 -3.03; Ru 2.72 3.17 -3.00; Ru 1.47 10.00 -2.94; Ru 1.11 7.36 -2.94; O -3.92 11.05 -1.31; O -4.35 8.38 -1.29; O 1.23 8.67 -1.26; O 1.47 3.84 -1.23; O -1.50 8.70 -1.15; O -1.28 3.41 -1.11; Hf 0.03 14.88 -0.05; Hf -2.73 7.49 -0.04; Hf 2.33 2.35 0.01; Hf -0.08 4.71 0.01; Hf -0.12 9.71 0.02; Hf 2.53 7.54 0.04; O 3.45 5.79 0.54; O -1.81 5.78 0.60; O 0.80 6.45 0.65; O 0.80 11.42 0.65; Hf 2.82 4.94 17.45; Hf 0.21 2.40 17.46; Hf -2.52 9.86 17.47; Hf 0.11 12.37 17.47; Hf -2.32 4.90 17.49; Hf 0.29 7.51 17.49; O 2.26 6.86 17.69; O 4.75 5.55 17.74; O -3.14 11.74 17.79; O -0.40 5.67 17.80; O -0.65 10.53 17.85; O -3.29 6.59 17.94; Ru 2.68 7.06 19.86; Ru -3.26 11.74 19.93; Ru 4.76 5.52 19.93; Ru 0.21 5.85 19.96; Ru -1.15 10.22 19.97; Ru -3.66 9.02 20.02; Ru 1.24 11.41 20.03; Ru -1.64 7.58 20.05; Ru -0.85 12.95 20.06; Ru 2.28 4.33 20.06; Ru -0.10 3.25 20.06; Ru 0.76 8.64 20.07; Ru -2.13 4.68 20.17"}}, "run_times": ["r²SCAN+rVV10 relaxation of the film's bulk crystal in VASP (12 atoms): 678 s on 32 vCPUs (AMD EPYC).", "r²SCAN+rVV10, PBEsol, LDA, RPBE, TASK band edges of the film's bulk crystal in VASP (12 atoms): 100 s on 32 vCPUs (AMD EPYC).", "HSE06 band edges of the film's bulk crystal in VASP (12 atoms): 1,671 s on 32 vCPUs (AMD EPYC).", "r²SCAN+rVV10 Berry phases and PBEsol optical permittivity of the film's bulk crystal in VASP (12 atoms): 1,045 s on 32 vCPUs (AMD EPYC).", "r²SCAN+rVV10 relaxation of an electrode's bulk crystal in VASP (2 atoms): 217 s on 16 vCPUs (AMD EPYC).", "search for an interface's structure with the learned potential PET-MAD, 2 runs (150 atoms): 565 to 668 s each on 32 vCPUs (AMD EPYC, Intel Xeon).", "first relaxation of a capacitor with the learned potential PET-MAD, 8 runs (186 to 222 atoms): 17 to 30 s each on 8 vCPUs (AMD EPYC, Intel Xeon).", "r²SCAN+rVV10 relaxation of a capacitor in VASP, with steps from PET-MAD, 8 runs (186 to 222 atoms): 3,399 to 7,372 s each on 32 vCPUs (AMD EPYC, Intel Xeon).", "r²SCAN+rVV10 single point of a capacitor in VASP, with Bader charges by critic2 (222 atoms): 2,689 s on 32 vCPUs (Intel Xeon).", "PBEsol, LDA, RPBE single points of a capacitor in VASP (222 atoms): 4,199 s on 32 vCPUs (AMD EPYC).", "PBEsol single point of a capacitor in VASP (222 atoms): 2,204 s on 32 vCPUs (AMD EPYC).", "r²SCAN+rVV10 single point of a capacitor with spin in VASP (222 atoms): 8,725 s on 32 vCPUs (AMD EPYC).", "TASK single point of a capacitor in VASP (222 atoms): 3,261 s on 32 vCPUs (Intel Xeon).", "r²SCAN+rVV10 band edges and Berry phase of a crystal that repeats the film's middle in VASP (12 atoms): 108 s on 32 vCPUs (AMD EPYC)."]}